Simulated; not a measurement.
{"material": "amorphous Zr₇₇P₂₃", "nominal_atomic_percent": {"P": 23.0, "Zr": 77.0}, "how_its_cells_were_made": "The learned potential PET-MAD-S 1.6 cooled 6 melts of about 100 atoms (starting temperature 2500 to 2700 K) at 27 to 30 K/ps, with its pressure corrected to DFT's, to 45% of their starting temperature, and then to 300 K in a few ps. VASP, in r²SCAN at one k-point, without spin, then relaxed each glass's atoms and volume at 0 K. So fast a quench leaves more disorder than a real glass has, and the composition may really crystallise or unmix.", "cell": "Number 5 of 6. One cell's values scatter about the glass's.", "atoms_in_the_cell": {"P": 22, "Zr": 75}, "structure": {"method": "A learned potential's quench, relaxed in r²SCAN by VASP.", "cubic_cell_side_angstrom": 12.603, "positions_angstrom": {"P": [[4.21, 6.91, 2.91], [9.67, 7.36, 2.21], [7.55, 3.43, 5.11], [11.1, 5.55, 11.08], [10.96, 2.31, 8.75], [12.26, 11.24, 5.11], [10.52, 3.73, 2.44], [12.16, 10.09, 1.56], [7.73, 10.88, 11.27], [10.55, 9.01, 10.81], [1.86, 6.27, 9.67], [9.79, 7.47, 7.54], [12.21, 0.92, 0.63], [0.69, 8.07, 6.57], [7.44, 3.34, 12.49], [0.84, 4.8, 4.48], [2.2, 3.62, 12.19], [3.83, 5.63, 6.54], [7.79, 4.57, 8.91], [4.66, 0.62, 11.86], [6.45, 1.24, 7.85], [1.24, 12.53, 8.36]], "Zr": [[1.06, 0.79, 5.31], [6.25, 1.18, 5.12], [2.68, 1.52, 10.41], [7.21, 0.66, 12.38], [3.81, 5.6, 11.31], [4.79, 7.85, 0.42], [4.76, 2.99, 0.29], [11.21, 0.08, 7.31], [11.39, 7.92, 0.24], [4.92, 10.2, 7.19], [7.41, 8.71, 7.32], [0.43, 4.02, 10.07], [9.07, 0.46, 9.83], [6.99, 7.77, 2.73], [8.97, 6.83, 9.98], [6.67, 10.39, 4.44], [1.1, 5.43, 7.19], [1.83, 8.28, 1.62], [12.19, 3.62, 0.28], [1.02, 6.13, 12.25], [9.46, 3.41, 10.68], [11.43, 6.41, 5.71], [2.34, 8.58, 11.04], [3.01, 7.86, 7.95], [2.73, 3.34, 5.58], [12.38, 10.59, 9.58], [8.31, 8.38, 12.42], [6.12, 2.66, 10.02], [2.24, 7.02, 4.69], [11.47, 12.32, 2.84], [9.58, 1.93, 4.27], [11.14, 9.6, 6.9], [0.95, 2.45, 7.88], [9.62, 11.22, 4.93], [6.53, 10.31, 0.98], [3.75, 2.23, 3.22], [10.61, 4.94, 8.28], [3.85, 12.16, 4.96], [5.9, 12.04, 9.75], [3.37, 4.07, 8.71], [5.76, 6.37, 8.47], [9.19, 8.13, 4.82], [5.03, 0.08, 2.08], [9.28, 5.3, 0.56], [8.15, 5.67, 6.52], [12.11, 8.92, 3.9], [2.51, 4.81, 2.09], [10.24, 11.3, 12.29], [12.02, 5.93, 2.65], [3.82, 0.99, 7.6], [8.69, 5.24, 3.57], [11.63, 3.33, 5.8], [5.75, 9.0, 10.29], [9.06, 10.14, 9.21], [9.79, 1.83, 0.76], [1.73, 10.5, 6.5], [8.73, 2.45, 7.38], [3.79, 10.76, 12.58], [5.31, 4.67, 4.2], [8.07, 12.57, 2.69], [0.3, 2.56, 3.0], [2.19, 1.23, 0.82], [12.12, 7.44, 9.2], [6.73, 5.63, 11.28], [3.07, 10.89, 9.45], [7.83, 11.8, 7.02], [4.14, 9.53, 3.42], [12.14, 0.88, 10.6], [9.47, 9.97, 2.26], [7.18, 2.74, 2.47], [0.95, 11.21, 12.3], [1.76, 11.29, 3.04], [5.78, 3.72, 7.08], [5.53, 7.45, 5.45], [6.01, 5.34, 1.49]]}}, "density": {"method": "The volume that VASP's r²SCAN gave after the learned potential's quench.", "known_error": "Against 31 measured amorphous metals it was 3% high on average, and its root-mean-square error in a change was 9%.", "g_per_cm3": 6.24}, "resistivity": {"method": "Calculated by the Kubo–Greenwood formula, in r²SCAN without spin, by our plane-wave PAW DFT code, at 500 eV on a shifted 3×3×3 mesh. The formula's delta function is broadened to a half-width of 0.1 eV at 1/e of its height. The conductivity is averaged over the axes. The structure is VASP's relaxed one, with no thermal motion, so the temperature enters only by the Fermi function. Spin–orbit coupling, localisation beyond the cell, and a real sample's impurities, voids and surfaces are left out.", "known_error": "It narrowly missed our bar on 93 measured amorphous metals with under 40% of Mn, Fe and Co. It was about 10% low on average, and the root-mean-square error of the logarithm was 26% (32% among films), against 53% for one constant. By a split made afterwards, the 71 that are based on transition metals give 21% against 28%, with 83% of clearly different pairs in the right order, where our bar is 85%. All ten that measure over 300 µΩ cm came out at 0.4 to 0.7 of that. Only one of the 93 held nitrogen, and none was a boride or phosphide of an early transition metal.", "at_300_k_microohm_cm": 179.0, "at_other_broadenings_microohm_cm": {"0.05 eV": 183.0, "0.2 eV": 176.0, "0.4 eV": 169.0}, "notes_on_the_results": {"cautions": ["Among the checked alloys that were calculated at 100 to 200 µΩ cm, one constant did as well as this method (22%), so a small difference from another such alloy may not be real."]}}, "density_of_states": {"method": "Our sums over the same levels, in r²SCAN without spin, by our plane-wave PAW DFT code, each broadened by exp(−x²/s²) with s = 0.15 eV, and counting both spins.", "known_error": "It wasn't checked against measurements. A measured Sommerfeld coefficient is larger than the bare one, by the electrons' coupling to vibrations and spins.", "at_the_fermi_level_per_ev_and_atom": 0.85}, "run_times": ["r²SCAN ground state and Kubo–Greenwood sums in our DFT code (97 atoms): 226 s on 16 vCPUs (AMD EPYC)."]}